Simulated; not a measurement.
{"formula": "SrC2", "space_group": "C2/m", "property": "effective masses", "method": {"name": "r²SCAN without spin–orbit coupling or phonons, as the bare bands' conductivity masses, averaged over each edge's carriers at 300 K", "program": "The DFT code and BoltzTraP2 26.3.1", "known_error": "We have no test on bands as narrow as its holes', whose masses depend strongly on the functional, and whose real carriers often hop as small polarons, while in our tests the electrons' masses of 12 semiconductors were 8% off HSE06's."}, "notes": ["A carrier's mass is the harmonic mean over directions.", "The distance to the next band is the least at one k-point, among the states within 0.1 eV of the edge.", "Coordinates of k are in the reciprocal axes of the conventional cell.", "The remaining notes are on the crystal's structure and ground state.", "The gap in r²SCAN is typically 20 to 30% too narrow, by our tests."], "structure": {"cell": {"a": 7.624, "b": 4.094, "c": 7.809, "beta": 107.7}, "sites": [["Sr", "4i", 0.2058, 0, 0.2474], ["C", "4i", 0.0757, 0, 0.5606], ["C", "4i", 0.4567, 0, 0.0564]], "relaxed_in": "r²SCAN", "starting_structure": "a calculated one from the Alexandria database"}, "values": {"electron_mass_mₑ": 0.54, "electron_masses_by_direction_mₑ": {"at 5° from [10−1]": 0.42, "at 4° from [101]": 0.62, "along b": 0.66}, "electron_density_of_states_mass_mₑ": 1.0, "effective_density_of_conduction_states_at_300_K_per_cm3": 2.5e+19, "conduction_bottom_at": "zone-boundary point k = (0.5, 0.5, −0.5)", "distance_to_the_next_conduction_band_eV": 2.27, "hole_mass_mₑ": 6.4, "hole_masses_by_direction_mₑ": {"at 4° from the normal to the ab plane": 4.4, "at 4° from a": 6.4, "along b": 11}, "hole_density_of_states_mass_mₑ": 12, "effective_density_of_valence_states_at_300_K_per_cm3": 1e+21, "valence_top_at": "near k = (0.77, 0, −0.31)", "distance_to_the_next_valence_band_eV": 0.05}, "ground_state": {"method": "r²SCAN", "program": "dft", "energy_above_hull_meV_per_atom": 8, "magnetic_order": "none"}, "run_times": {"this_property": ["r²SCAN single point with band energies, 4 runs (6 atoms, 100 k-points): from 4 s (bands at 1 k-point) to 8 s (bands at 261 k-points) on 4 vCPUs (AMD EPYC), summing to 27 s.", "r²SCAN single point with band energies, 2 runs (6 atoms, 100 k-points, bands at 320 k-points): 6 to 7 s each on 16 vCPUs.", "BoltzTraP2, band interpolation and Boltzmann transport (6 atoms, 3 bands, 657 irreducible k-points): 12 s on 4 vCPUs (AMD EPYC).", "Together these used 6.1 vCPU-minutes."]}}